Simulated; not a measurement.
{"formula": "BiMgVO5", "space_group": "P2_1/c", "property": "point defect", "of": {"defect": "V vacancy"}, "method": {"name": "r²SCAN supercell at one k-point, searched from several starting structures in PBEsol, corrected for its size, and set against HSE06's band edges", "program": "VASP 6.6.1, with our DFT code for the band edges and the permittivity, and pydefect 0.10.1 for the correction"}, "notes": ["Charges from +3 to −5 were calculated, in a supercell of 96 atoms whose images lie 10.4 Å apart. There, at one mean-value k-point, away from Γ, VASP relaxed 73 defect structures with PBEsol, and then, with r²SCAN, the best at each charge that the defect held. A relaxation stops, often at its first step in the second functional, once it is predicted to gain under 4 meV more in the first or 8 meV in the second, and that gain is counted. One that runs out of steps may have up to 50 meV left. The size correction (after Kumagai and Oba) uses a static permittivity of 9 to 22 by axis.", "The band edges are HSE06's, by our DFT code, 4.4 eV apart. Aligned by the mean electrostatic potential, HSE06's valence-band top lies 0.50 eV below r²SCAN's, and its conduction-band bottom 0.45 eV above r²SCAN's, whose gap is 3.44 eV with the supercell's settings. These values leave out spin–orbit coupling, which narrows the ground state's gap by 0.11 eV. Unless it is said below, a deep level stays put while those edges move, so its depth changes by that edge's shift.", "Only the nearest neighbours are listed, so longer bonds may be left out.", "The remaining notes are on the crystal's structure and ground state.", "With spin–orbit coupling a gap in r²SCAN is usually too narrow, so it needn't be nearer the real one than the gap without."], "caution": "Some of these results are doubtful; see the notes after them.", "values": {"stable_charges": null, "transition_levels": null, "formation_energy_with_fermi_level_at_valence_band_top_eV": null, "formation_energy_with_fermi_level_in_mid_gap_eV": null}, "structure": {"cell": {"a": 5.31, "b": 11.605, "c": 7.847, "beta": 113.03}, "sites": [["Bi", "4e", 0.0656, 0.0947, 0.1796], ["Mg", "4e", 0.4491, 0.079, 0.8236], ["V", "4e", 0.1897, 0.6492, 0.9732], ["O", "4e", 0.1493, 0.1729, 0.6311], ["O", "4e", 0.2373, 0.0261, 0.9837], ["O", "4e", 0.2569, 0.5731, 0.1741], ["O", "4e", 0.2958, 0.5699, 0.8261], ["O", "4e", 0.3261, 0.7145, 0.5155]], "relaxed_in": "r²SCAN", "starting_structure": "a calculated one from the Materials Project"}, "ground_state": {"method": "r²SCAN", "program": "our DFT code", "energy_above_hull_meV_per_atom": 0, "magnetic_order": "none"}, "notes_on_the_results": {"notes": ["The defect's levels aren't settled, since at a charge of +3 and −2 a run didn't finish or didn't settle.", "The study goes on without counting those runs of the defect, so none of the numbers below is settled. As the Fermi level rises through the gap, the defect's charge goes from +2 to +1, then −2, then −3, then −5. (+2/+1) lies 1.53 eV above the valence-band top and 2.87 eV below the conduction-band bottom. (+1/−2) lies 1.90 eV above the valence-band top and 2.50 eV below the conduction-band bottom. It takes more than one electron at once (negative U), and there the charge 0 lies 0.27 eV higher and −1 lies 0.36 eV higher. (−2/−3) lies 2.29 eV above the valence-band top and 2.10 eV below the conduction-band bottom. (−3/−5) lies 2.86 eV above the valence-band top and 1.54 eV below the conduction-band bottom. It takes more than one electron at once, but there the charge −4 lies 0.09 eV higher with its hole self-trapped (and its self-interaction taken out), so near that a negative U isn't shown.", "At a charge of −5, one Bi atom nearby moves 1.8 Å towards the site, and then has 3 O at 2.09 to 2.17 Å. At a charge of −3, one Bi atom nearby moves 2.0 Å towards the site, and then has 3 O at 2.09 to 2.42 Å, and two O have formed a bond of 1.48 Å. At a charge of −2, with one unpaired electron and 95% of the atoms' spin on two O, one Bi atom nearby moves 1.7 Å towards the site, and then has 5 O at 2.11 to 2.53 Å, and two O have formed a bond of 1.34 Å. At a charge of +1, one O atom nearby moves 2.0 Å, into the empty site, and then has 2 O at 1.44 to 1.47 Å, while one other O atom moves 1.5 Å, and 4 atoms have between them formed 3 O–O bonds of 1.44 to 1.47 Å. At a charge of +2, with one unpaired electron and 73% of the atoms' spin on two O, one O atom nearby moves 1.9 Å, into the empty site, and then has 1 O at 1.29 Å, while one other O atom moves 1.8 Å, and 4 atoms have between them formed 2 O–O bonds of 1.28 Å.", "Formation energy, not settled: 4.92 eV with the Fermi level in mid-gap (2.10 eV at the valence-band top and −4.66 eV at the conduction-band bottom), under the conditions of growth that favour the defect most, with a chemical potential, counted from the element at 0 K, of −6.99 eV for V, in equilibrium with O₂ gas at 1000 K and 1 bar, solid MgO from the Materials Project and solid Bi₂₄V₂O₄₁ from the Materials Project. Under the conditions that favour it least, it costs 3.79 eV more. Where the energy is below zero, the defect would form until it had moved the Fermi level.", "At a charge of +1 the defect can capture an electron from the conduction-band bottom, which frees 2.24 eV. Its luminescence isn't settled, since with the atoms held the charge of 0 didn't stay on the defect, so these numbers are only for information. The atoms then rearrange, by 8.5 amu^½ Å in mass-weighted distance, and give 1.78 eV to phonons, so the emission peaks at 0.46 eV. Of that relaxation, 0.18 eV is the correction for the cell's size, mostly for the ions' polarisation beyond it. The motion and its forces are only those within the cell. An atom moves by 1.5 Å or more, so that distance is too long if a like site lies nearer. By the forces that set off that motion, the phonons' mean energy is 16 meV, and so the Huang–Rhys factor is 111. That makes the band 0.40 eV wide at half its height in the cold, and 0.73 eV at 300 K. The two states' parabolas cross 0.03 eV up, which is the classical barrier to capture without light. Any error in HSE06's gap passes into these energies. This capture is at the level (+1/0), 2.16 eV above the valence-band top and 2.24 eV below the conduction-band bottom. That isn't among the levels above, since the state at a charge of 0 misses being stable by 0.27 eV where it comes nearest. In that state, with one unpaired electron and 92% of the atoms' spin on four O, one O atom nearby moves 1.7 Å, into the empty site, and then has 2 O at 1.37 Å.", "At a charge of +3 and −2 at least one starting structure didn't settle, or rearranged the whole cell, and is left out. At a charge of −3 or above, the vacancy's holes can bond the anions around it in many ways. So further starting structures brought those anions together, or moved one towards the empty site. The most promising new structures, if any, were also relaxed in r²SCAN, and count where it finds them clearly lower. A still lower one isn't ruled out. At a charge of −5 the correction for the cell's size is 2.6 eV. It takes the charge as a point, and hasn't been tested here at so high a charge, so what rests on that state is less sure than usual.", "These further numbers aren't settled. A state at a charge of +3 isn't counted, since this method can't put a further, loosely held hole on the same footing as the trapped first one. If it is counted, then by r²SCAN's own states, at +3, +2, +1, 0, −1, −2, −3, −4 and −5, without the trapped one, (+3/+2) lies 0.11 eV above the valence-band top.", "The remaining notes are on the crystal's structure and ground state.", "Learned potentials relaxed some other structures of this formula and put them higher, and DFT didn't calculate them, so one may still be lower.", "The ground state's band edges weren't searched for again with spin–orbit coupling, so its gap with that may be too wide.", "Without spin–orbit coupling, a wide gap in r²SCAN of an oxide of Bi is typically within about 10% of the measured edge of absorption."], "on_the_method": {"known_error": "This sort of defect wasn't checked systematically, but donors' levels deeper than 0.1 eV were 0.4 eV from measured ones on average, and anion vacancies' 0.6 eV; formation energies were 0.5 eV off for Schottky and Frenkel pairs, nearly all in halides, and a like calculation of neutral oxygen vacancies was 0.8 eV off."}}, "run_times": {"this_property": ["Our DFT code, r²SCAN single point (32 atoms, 24 k-points): 20 s on 4 vCPUs (AMD EPYC).", "Our DFT code, HSE06 single point with band energies (32 atoms, 12 k-points, bands at 5 k-points): 3.6 min on 16 vCPUs (AMD EPYC).", "Our DFT code, r²SCAN single point with band energies (32 atoms, 48 k-points, bands at 4 k-points): 12 s on 16 vCPUs (AMD EPYC).", "Our DFT code, r²SCAN DFPT Γ-point phonons, permittivity and Born charges with their ground state (32 atoms, 24 k-points, further k-points of its own for the field's response): 99 s on 16 vCPUs (AMD EPYC).", "pydefect, finite-size charge corrections, 93 runs: 2 to 10 s each on 4 vCPUs, summing to 4.5 min.", "Its runs, timed or not, include those on the perfect crystal, and any on an element, but not those behind its hull of competing phases."]}}